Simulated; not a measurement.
{"formula": "BaIrO3", "space_group": "R-3m", "property": "altermagnetism and spin splitting", "method": {"name": "r²SCAN", "program": "dft", "known_error": "Its classing of a given order agreed with a second analysis for all 137 antiferromagnets in our tests, so it is as sure as the calculated order and structure."}, "notes": ["These values belong to the calculated collinear order, which may well not be the real one, and another order would have others.", "The values leave out spin–orbit coupling.", "The remaining notes are on the crystal's structure and ground state.", "Without a U, r²SCAN can turn an insulating oxide or halide with moments into a metal.", "r²SCAN can give a metal moments that are too large, or that the real one lacks, and can choose the wrong order."], "caution": "The crystal's structure or ground state is in some doubt; see the notes after the results.", "values": {"is_altermagnet": false, "largest_spin_moment_within_a_sphere_μB": 0.26}, "structure": {"cell": {"a": 5.782, "c": 21.794}, "sites": [["Ba", "3a", 0, 0, 0], ["Ba", "6c", 0, 0, 0.22], ["Ir", "3b", 0, 0, 0.5], ["Ir", "6c", 0, 0, 0.3846], ["O", "9e", 0.5, 0, 0], ["O", "18h", 0.1582, 0.8418, 0.5583]], "relaxed_in": "r²SCAN", "starting_structure": "a calculated one from the Alexandria database"}, "ground_state": {"method": "r²SCAN", "program": "dft", "energy_above_hull_meV_per_atom": 17, "magnetic_order": "antiferromagnetic", "kind_of_order_is_decided_in_this_method": false}, "notes_on_the_results": {"notes": ["In the calculated order, spins are parallel out to 4.02 Å, and opposed in all of the Ir2–Ir2 pairs at 5.03 Å and in none at 5.78 Å. An element's sites are numbered as they come in the structure. The real crystal's pattern can be another.", "It isn't an altermagnet, since a translation takes one spin's atoms to the other's, which makes the two spins' bands the same at every k-point. None of the orders that were searched is one.", "The remaining notes are on the crystal's structure and ground state.", "The crystal lies 17 meV per atom above another structure of this formula, one from our own calculations in space group Pnma.", "Another structure of this formula, a measured one (COD 4124001) in space group C2/m, lies 6 meV per atom below the crystal.", "The magnetic order is undecided, since the lowest states are too close to rank with confidence.", "The Ir ions lie on a symmetry axis and, by a rough count from the net moment, may have their d level partly filled. Uniform strains that split it led to no clearly lower state, but no run started from a Jahn–Teller distortion that alternates from ion to ion. So r²SCAN could have missed a gap that needs such a distortion, or an order of the orbitals or charges.", "Spin–orbit coupling takes the ground state's largest spin moment from 0.26 to 0.06 μB."]}}